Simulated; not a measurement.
{"formula": "CaTiO3", "space_group": "Pnma", "property": "point defect", "of": {"defect": "N on O's site", "site": ["O", "8d", 0.21, 0.5403, 0.7094]}, "method": {"name": "HSE06 supercell at one k-point, with the atoms held where r²SCAN left them after a search in PBEsol, and corrected for its size", "program": "VASP 6.6.1, with our DFT code for the band gap and the permittivities, and pydefect 0.10.1 for the correction", "known_error": "Only two deep acceptors' levels were checked, which were 0.06 and 0.13 eV deeper than measured."}, "notes": ["In such a compound of Ti, HSE06's gap may be too wide as well as too narrow, and the levels' depths err with it.", "The remaining notes are on the crystal's structure and ground state.", "The gap in r²SCAN is typically 20 to 30% too narrow, by our tests."], "caution": "Some of these results are doubtful; see the notes after them.", "structure": {"cell": {"a": 5.451, "b": 7.624, "c": 5.362}, "sites": [["Ca", "4c", 0.042, 0.25, 0.4913], ["Ti", "4a", 0, 0, 0], ["O", "4c", 0.481, 0.25, 0.5768], ["O", "8d", 0.21, 0.5403, 0.7094]], "relaxed_in": "r²SCAN", "starting_structure": "a measured one from the Crystallography Open Database"}, "values": {"host_band_gap_eV": 3.92, "stable_charges": [3, -1], "further_charges_may_be_stable": true, "transition_levels": [{"charges": "+3/-1", "above_valence_band_eV": 2.03, "below_conduction_band_eV": 1.9}]}, "ground_state": {"method": "r²SCAN", "program": "our DFT code", "energy_above_hull_meV_per_atom": 0, "magnetic_order": "none"}, "notes_on_the_results": {"notes": ["By its imaginary polar vibration the perfect crystal would distort at 0 K, and these numbers are for the undistorted form.", "Charges from +3 to −1 were calculated, in a supercell of 80 atoms whose images lie 10.7 Å apart. There, at one mean-value k-point, away from Γ, VASP relaxed 15 defect structures with PBEsol, and then, with r²SCAN, the best at each charge that the defect held. A relaxation stops, often at its first step in the second functional, once it is predicted to gain under 4 meV more in the first or 8 meV in the second, and that gain is counted. One that runs out of steps may have up to 50 meV left. The size correction (after Kumagai and Oba) uses a static permittivity taken as over 200. In our DFT code's perturbation theory with r²SCAN a polar vibration is imaginary, at 34i cm⁻¹, so the crystal has no static permittivity of its own, and that vibration is taken as real and very soft. Of two sites it is on the one that is lowest at a charge of −1, by 0.06 eV in PBEsol. Its other charges were started only there, and on another site its levels may differ.", "VASP then ran HSE06 on five of the defect's structures and on the perfect cell, with the atoms held. Those are the states that were stable in r²SCAN or might become so, and the hybrid hasn't tested any other charge. The valence-band top is the perfect cell's highest level, moved by r²SCAN's step from its k-point to the true top, and the gap of 3.9 eV is HSE06's by our DFT code.", "As the Fermi level rises through the gap, the defect's charge goes from +3 to −1. (+3/−1) lies 2.03 eV above the valence-band top and 1.90 eV below the conduction-band bottom. It takes more than one electron at once (negative U), and there the charge +2 lies 0.46 eV higher, +1 lies 0.88 eV higher and 0 lies 0.37 eV higher.", "Counting from the valence-band top, the study from r²SCAN's energies, in the same gap, has (+3/−1) at 1.83 eV.", "At a charge of −1, it has 2 Ti at 1.87 Å and 1 Ca at 2.41 Å, where O had 2 Ti at 1.96 Å and 1 Ca at 2.37 Å. At a charge of +3, it has 2 O at 1.45 Å and 2 Ti at 2.13 Å, where O had 2 Ti at 1.96 Å and 1 Ca at 2.37 Å (of which 1 Ca is now 3.08 Å away), and lies 0.6 Å off the site, and 2 O atoms have moved 0.9 to 1.0 Å towards the defect's site.", "No charge more positive than +3 was calculated, though it may reach one, so a level may be missing. Only the nearest neighbours are listed, so longer bonds may be left out."]}, "run_times": {"this_property": ["Our DFT code, r²SCAN single point (20 atoms, 36 k-points): 8 s on 4 vCPUs (AMD EPYC).", "Our DFT code, HSE06 single point with band energies (20 atoms, 54 k-points, bands at 3 k-points): 67 s on 16 vCPUs (AMD EPYC).", "Our DFT code, r²SCAN single point with band energies (20 atoms, 96 k-points, bands at 4 k-points): 17 s on 4 vCPUs (AMD EPYC).", "Our DFT code, r²SCAN DFPT Γ-point phonons, permittivity and Born charges with their ground state (20 atoms, 72 k-points, further k-points of its own for the field's response): 75 s on 16 vCPUs (AMD EPYC).", "Our DFT code, r²SCAN DFPT Γ-point phonons with their ground state (20 atoms, 280 k-points): 2.1 min on 16 vCPUs (AMD EPYC).", "pydefect, finite-size charge corrections, 20 runs: 2 to 3 s each on 4 vCPUs, summing to 41 s.", "Its runs, timed or not, include those on the perfect crystal, and the semilocal search for the defect's structures."]}}